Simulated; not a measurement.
{"formula": "CaTcCl6", "space_group": "C2/m", "property": "magnetic ordering temperature, exchange couplings and magnons", "method": {"name": "r²SCAN+rVV10 fit to collinear orders' energies, with a classical Monte Carlo", "program": "The DFT code and UppASD 6.0.2", "known_error": "On insulators in our tests, it came within a quarter of the measured ordering temperature for 8 of 17, and was mostly too high."}, "notes": ["The couplings are from the energies of collinear orders, with the relaxed crystal held. 16 runs were made, in cells of up to 32 atoms. The k-meshes have 12 to 24 points.", "The magnons are from linear spin-wave theory without anisotropy.", "The Curie–Weiss temperature is much rougher than an ordering temperature, and can have the wrong sign where couplings compete.", "A coupling's neighbours are the number of such pairs that an atom of its first site has, on average.", "With the same couplings, quantum spins S would have mean-field and Curie–Weiss temperatures (S + 1)/S times as large as these classical ones.", "The remaining notes are on the crystal's structure and ground state.", "Without a U, the gap in r²SCAN+rVV10 of a compound with moments on an open d shell can be several times too narrow.", "r²SCAN+rVV10 can choose the wrong magnetic order, or give one to a crystal that really has none."], "values": {"neel_temperature_K": 17, "mean_field_temperature_K": 24, "curie_weiss_temperature_K": -27, "model_keeps_the_order": true, "magnon_bandwidth_meV": 4.7, "fastest_magnon_speed_km_per_s": 2.8, "slowest_magnon_speed_km_per_s": 1.4, "mean_spins_with_what_they_induce_μB": {"Tc": 3.0}, "chief_couplings": [{"pair": "Tc–Tc", "distance_Å": 6.25, "neighbours": 4, "spins": "opposed", "J_meV": -1.16}, {"pair": "Tc–Tc", "distance_Å": 6.78, "neighbours": 2, "spins": "opposed", "J_meV": -0.98}, {"pair": "Tc–Tc", "distance_Å": 7.8, "neighbours": 2, "spins": "parallel", "J_meV": 0.11}, {"pair": "Tc–Tc", "distance_Å": 7.99, "neighbours": 4, "spins": "parallel", "J_meV": -0.16}]}, "structure": {"cell": {"a": 7.801, "b": 9.757, "c": 6.778, "beta": 113.49}, "sites": [["Ca", "2a", 0, 0, 0], ["Tc", "2c", 0, 0, 0.5], ["Cl", "4i", 0.266, 0, 0.4169], ["Cl", "8j", 0.1326, 0.1695, 0.7678]], "relaxed_in": "r²SCAN+rVV10", "starting_structure": "a calculated one from the Alexandria database"}, "ground_state": {"method": "r²SCAN+rVV10", "program": "dft", "energy_above_hull_meV_per_atom": 53, "magnetic_order": "antiferromagnetic"}, "notes_on_the_results": {"notes": ["They are fitted to E = −Σ J e·e over pairs of unit vectors, so a positive J favours parallel spins. There are 5 couplings, out to 8.0 Å, which take in those of longer bonds. Of the couplings, 1 is too small to tell from none, and taken as none. The fit misses the energies by 0.02 meV per spin, where those energies span 6.6 meV per spin.", "All of one atom's couplings add up to: Tc +6.21 meV. In such a sum each counts as positive where it favours this order. In the model, parallel spins lie 6.6 meV per spin above this order, with the structure held.", "In the model this order is stable against every small turn, so no spiral, canting or other order lies lower."]}, "run_times": {"this_property": ["r²SCAN+rVV10 single point, 16 runs (spin-polarised): from 3 s (16 atoms, 24 k-points) to 29 s (32 atoms, 12 k-points) on 16 vCPUs, summing to 3.1 min.", "UppASD, classical Heisenberg Monte Carlo temperature scan with the model's ground state and spin waves (2 spins and 12 couplings per cell, supercells of some thousands of spins): 26 s on 16 vCPUs (AMD EPYC).", "Together these used 57 vCPU-minutes."]}}